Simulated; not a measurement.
{"formula": "Pd8Sn2Te", "space_group": "I4/mmm", "property": "Mössbauer parameters", "of": {"nucleus": "119Sn"}, "method": {"name": "r²SCAN", "program": "dft", "known_error": "In our tests its isomer shifts missed 27 measured ones by 0.12 mm/s on average, and its splittings were typically a quarter off, and too large for tin(II)."}, "notes": ["The parameters are for atoms at rest. Velocities are for the γ ray of 23.87 keV. The splitting has the sign of eQVzz, for the excited level's tabulated quadrupole moment Q of −132 mb (Stone, IAEA, INDC(NDS)-0833, 2021).", "The isomer shift is against CaSnO₃ or SnO₂, from the density at the nucleus by a straight line that is fitted to the measured shifts of 27 sites. How well it ranks similar crystals hasn't been tested.", "Spin–orbit coupling is left out, which can move the gradients at and beside Sn and Te. In our tests it moved some heavy elements' by next to nothing, and Bi's in Bi₂Se₃ by over half."], "structure": {"cell": {"a": 4.05, "c": 22.823}, "sites": [["Pd", "4d", 0, 0.5, 0.25], ["Pd", "4e", 0, 0, 0.1622], ["Pd", "8g", 0, 0.5, 0.0777], ["Sn", "4e", 0, 0, 0.3335], ["Te", "2a", 0, 0, 0]], "relaxed_in": "r²SCAN", "starting_structure": "a calculated one from the Alexandria database"}, "values": {"sites": {"Sn": {"isomer_shift_mm_per_s": 1.51, "quadrupole_splitting_mm_per_s": 0.26, "Vzz_1e21_V_per_m2": -3.19, "asymmetry": 0, "Vzz_axis": "along c"}}}, "ground_state": {"method": "r²SCAN", "program": "dft", "energy_above_hull_meV_per_atom": 26, "magnetic_order": "none"}, "notes_on_the_results": {"notes": ["At Sn, a coarser mesh of k-points changes the quadrupole splitting by 0.03 mm/s.", "By Löwdin's projections, Sn's valence shell holds 1.37 s and 2.64 p electrons, of which the p orbital along the axis of Vzz holds 0.94 electrons, and the two across it 0.85 each on average. These counts move charge from anions to cations, so they compare only between sites with like neighbours, and to about 0.03 electron. In our tests an imbalance of under 0.2 electron followed the gradient poorly. In a few test crystals an s electron was worth about +3.6 mm/s of shift, and a p electron −0.4."]}, "run_times": {"this_property": ["r²SCAN single point with electric field gradients (11 atoms, 1,024 k-points): 11 s on 16 vCPUs (AMD EPYC).", "r²SCAN single point with electric field gradients (11 atoms, 576 k-points): 42 s on 4 vCPUs (Intel Xeon).", "r²SCAN single point (11 atoms, 576 k-points): 61 s on 4 vCPUs (Intel Xeon).", "Together these used 9.8 vCPU-minutes."]}}